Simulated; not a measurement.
{"material": "HfIr₃ on InAs(110)", "family": "metallic compounds on III–V and II–VI semiconductors", "design": {"semiconductor": "InAs", "face": "(110)", "contact": "HfIr3"}, "name": "HfIr₃ on InAs(110)", "semiconductor": "InAs", "semiconductor_face": "(110)", "contact": "HfIr3", "contact_structure": "relaxed from COD 1522740", "contact_space_group": "Pm-3m", "spin": "none, so any magnetic order is left out", "terminating_element": null, "segregated_element": null, "method": "Periodic cells of alternating semiconductor and contact, each with two interfaces and its own orientation of the contact, which takes the strain. The learned potential PET-MAD chose each cell's endings and arrangement. Our DFT code then relaxed all but the semiconductor's middle in r²SCAN (PAW, 480 eV). A barrier joins r²SCAN's Fermi level to the bulk's HSE06 band edges through the electrostatic potential in that middle, with spin–orbit coupling in the valence edge. It and the interface energy are means of the cell's two interfaces. The interface energy is against the bulk semiconductor and the strained contact, whose strain energy is the learned potential's, at the chemical potentials given, and against the pure element for any added atoms. A relaxation has settled once its forces are under 0.12 eV/Å and the next step promises under 0.03 eV, or once they are under 0.35 eV/Å and two steps have gained under 0.03 eV.", "check_against_measurements": {"summary": "This method failed its comparison with measurements on such contacts. Against 47 published barriers of cleanly laid contacts on III–V crystals, nearly all pure metals and two on an antimony-covered face, it was 0.30 eV off (root mean square), and 0.19 eV too low on average. The difference between two contacts on one crystal was 0.22 eV off, which is worse than the 0.17 eV of predicting none, though the difference between two semiconductors under one metal did beat that. These compounds, the ordered alloys and interface energies are unchecked. So these values are this method's, and aren't known to be a real contact's.", "properties": {}}, "notes": ["with one cell, the barrier is that of the arrangement found, and another search could give a different one", "arsenic's chemical potential is against its layers as r²SCAN relaxed them, which lie much further apart than in grey arsenic", "every interface is clean and at 0 K; the search lets the outer 3 to 4 Å of each crystal mix, which for a reactive metal can take up most or all of the contact, as that may be only 11 Å thick", "the search is short and can miss the lowest arrangement, and the barriers have no image lowering or band bending", "the k-mesh is shifted to leave out the zone's centre, so states at a band's very edge aren't sampled; a negative barrier means that the Fermi level lies in the band, and its size is rough", "VASP supplied the band edges' small steps from the k-mesh to the true extrema, and the spin–orbit shift"], "caution": "Some of these results are doubtful; see the notes after them.", "electron_barrier_eV": -0.43, "hole_barrier_eV": 0.68, "hse06_band_gap_eV": 0.25, "interface_energy_J_per_m2": 1.15, "values_are": "means over the cells", "cells_without_a_result": 0, "barrier_standard_error_eV": 0.14, "barrier_standard_error_is": "from the 0.14 eV by which such a contact's cells usually scatter", "chemical_potentials_against_the_elements_eV": {"In": -0.39, "As": -0.39, "Hf": -1.7, "Ir": -0.57}, "cells": [{"contact_face": "(210)", "contact_strains_percent": [3.3, -2.0], "area_angstrom2": 105.5, "formula": "As58Hf24In56Ir66", "electron_barrier_eV": -0.43, "hole_barrier_eV": 0.68, "interface_energy_J_per_m2": 1.15, "k_mesh": [4, 2, 1], "largest_force_eV_per_angstrom": 0.038, "relaxation_settled": true, "thickest_mixed_layer_angstrom": 0.0, "contact_atoms": 90, "contact_atoms_over_3.6_angstrom_from_the_semiconductors": 52, "structure_from_the_learned_potential": {"lattice_angstrom": [[8.638, 0.0, 0.0], [0.0, 12.216, 0.0], [1.014, 3.062, 43.494]], "species": ["Ir", "Ir", "Ir", "Ir", "Ir", "Ir", "Hf", "Hf", "Hf", "Ir", "Ir", "Ir", "Ir", "Ir", "Ir", "Ir", "Ir", "Ir", "Hf", "Hf", "Hf", "Ir", "Ir", "Ir", "As", "In", "In", "As", "As", "As", "In", "In", "As", "As", "As", "In", "In", "In", "In", "As", "As", "As", "In", "In", "As", "As", "As", "In", "In", "As", "As", "In", "In", "As", "In", "In", "As", "In", "As", "In", "As", "In", "As", "In", "As", "In", "As", "In", "As", "In", "As", "In", "As", "In", "As", "In", "As", "In", "As", "In", "As", "In", "As", "In", "As", "In", "As", "In", "As", "In", "As", "In", "As", "In", "As", "In", "As", "In", "As", "In", "As", "In", "As", "In", "As", "As", "In", "In", "As", "In", "In", "As", "As", "In", "In", "As", "As", "As", "In", "In", "As", "As", "As", "In", "In", "In", "In", "As", "As", "As", "In", "In", "As", "As", "As", "In", "In", "As", "Ir", "Ir", "Hf", "Ir", "Hf", "Hf", "Ir", "Ir", "Ir", "Ir", "Ir", "Ir", "Ir", "Ir", "Ir", "Hf", "Hf", "Hf", "Ir", "Ir", "Ir", "Ir", "Ir", "Ir", "Hf", "Hf", "Hf", "Ir", "Ir", "Ir", "Ir", "Ir", "Ir", "Ir", "Ir", "Ir", "Hf", "Hf", "Hf", "Ir", "Ir", "Ir", "Ir", "Ir", "Ir", "Ir", "Ir", "Ir", "Hf", "Hf", "Hf", "Ir", "Ir", "Ir", "Ir", "Ir", "Ir", "Ir", "Ir", "Ir", "Hf", "Hf", "Hf", "Ir", "Ir", "Ir"], "cartesian_positions_angstrom": [[4.488, 4.107, -18.284], [4.493, 0.01, -18.263], [0.187, 10.213, -18.22], [4.474, 8.175, -18.25], [0.164, 6.12, -18.191], [0.166, 2.054, -18.181], [7.082, 8.152, -17.405], [7.09, 0.022, -17.383], [7.082, 4.115, -17.371], [2.774, 6.122, -17.401], [2.768, 10.188, -17.35], [2.769, 2.08, -17.336], [5.334, 6.155, -16.55], [5.357, 2.062, -16.555], [5.362, 10.168, -16.457], [1.06, 8.169, -16.474], [1.113, 0.034, -16.317], [1.063, 4.099, -16.315], [3.772, 0.014, -15.77], [3.76, 4.124, -15.771], [3.739, 8.135, -15.702], [7.951, 10.198, -15.67], [7.954, 2.084, -15.577], [7.875, 6.122, -15.478], [1.695, 6.203, -15.056], [1.853, 2.07, -14.543], [1.732, 10.071, -14.542], [8.0, 12.194, -14.428], [5.701, 5.478, -14.233], [8.249, 4.079, -14.148], [7.072, 8.365, -14.092], [5.745, 2.488, -13.972], [4.454, 10.245, -13.96], [2.164, 7.764, -12.164], [2.191, 1.45, -11.966], [4.434, 6.414, -11.873], [0.194, 6.014, -11.812], [4.251, 11.965, -11.793], [8.537, 0.155, -11.743], [6.237, 1.473, -11.633], [6.73, 7.667, -11.616], [4.282, 4.689, -9.824], [2.129, 9.013, -9.801], [2.224, 3.036, -9.78], [0.072, 10.716, -9.711], [0.021, 4.466, -9.71], [4.272, 10.554, -9.618], [6.378, 3.135, -9.606], [6.55, 9.258, -9.545], [2.199, 1.554, -7.596], [2.127, 7.623, -7.569], [0.005, 6.072, -7.56], [4.286, 6.113, -7.556], [6.48, 1.514, -7.544], [0.044, 0.031, -7.535], [4.314, 12.212, -7.535], [6.484, 7.594, -7.526], [2.16, 3.054, -5.399], [0.0, 10.689, -5.399], [2.16, 9.162, -5.399], [0.0, 4.581, -5.399], [6.478, 3.054, -5.399], [4.319, 10.689, -5.399], [6.478, 9.162, -5.399], [4.319, 4.581, -5.399], [4.319, 6.108, -3.239], [2.16, 1.527, -3.239], [4.319, 12.216, -3.239], [2.16, 7.635, -3.239], [0.0, 6.108, -3.239], [6.478, 1.527, -3.239], [0.0, 12.216, -3.239], [6.478, 7.635, -3.239], [6.478, 9.162, -1.08], [4.319, 4.581, -1.08], [6.478, 3.054, -1.08], [4.319, 10.689, -1.08], [2.16, 9.162, -1.08], [0.0, 4.581, -1.08], [2.16, 3.054, -1.08], [0.0, 10.689, -1.08], [0.0, 0.0, 1.08], [6.478, 7.635, 1.08], [0.0, 6.108, 1.08], [6.478, 1.527, 1.08], [4.319, 0.0, 1.08], [2.16, 7.635, 1.08], [4.319, 6.108, 1.08], [2.16, 1.527, 1.08], [2.16, 3.054, 3.239], [0.0, 10.689, 3.239], [2.16, 9.162, 3.239], [0.0, 4.581, 3.239], [6.478, 3.054, 3.239], [4.319, 10.689, 3.239], [6.478, 9.162, 3.239], [4.319, 4.581, 3.239], [4.319, 6.108, 5.399], [2.16, 1.527, 5.399], [4.319, 0.0, 5.399], [2.16, 7.635, 5.399], [0.0, 6.108, 5.399], [6.478, 1.527, 5.399], [0.0, 0.0, 5.399], [6.478, 7.635, 5.399], [8.635, 10.651, 7.526], [6.435, 3.087, 7.534], [2.165, 3.05, 7.536], [8.638, 4.569, 7.544], [2.193, 9.17, 7.552], [6.474, 9.129, 7.559], [4.354, 10.68, 7.572], [4.28, 4.61, 7.597], [8.568, 0.101, 9.545], [0.101, 6.19, 9.605], [2.209, 1.398, 9.624], [6.46, 7.524, 9.71], [6.41, 1.562, 9.714], [4.257, 6.094, 9.778], [4.352, 12.075, 9.802], [2.2, 7.743, 9.819], [8.39, 10.719, 11.609], [0.256, 4.536, 11.637], [6.592, 3.217, 11.746], [2.237, 2.811, 11.796], [6.286, 9.069, 11.812], [2.048, 9.474, 11.855], [4.301, 4.508, 11.962], [4.317, 10.818, 12.166], [2.041, 1.091, 13.963], [0.736, 5.571, 13.969], [8.059, 11.427, 14.08], [6.866, 7.135, 14.151], [0.802, 8.554, 14.235], [7.137, 3.033, 14.427], [4.765, 0.913, 14.537], [4.644, 5.121, 14.544], [4.807, 9.264, 15.058], [7.27, 9.176, 15.478], [7.187, 5.136, 15.585], [2.76, 11.193, 15.698], [7.188, 1.037, 15.672], [2.735, 7.18, 15.77], [2.73, 3.072, 15.773], [5.435, 7.158, 16.314], [5.387, 3.094, 16.323], [5.442, 11.228, 16.474], [1.14, 1.011, 16.459], [1.141, 5.123, 16.553], [1.168, 9.214, 16.557], [3.733, 5.14, 17.341], [3.732, 1.03, 17.355], [3.727, 9.178, 17.402], [8.056, 7.173, 17.372], [8.048, 3.078, 17.385], [8.055, 11.209, 17.408], [6.339, 9.177, 18.194], [6.335, 5.112, 18.188], [2.026, 11.234, 18.249], [6.315, 1.054, 18.226], [2.006, 3.07, 18.265], [2.013, 7.165, 18.285], [4.616, 3.09, 19.109], [4.627, 7.143, 19.123], [4.62, 11.229, 19.127], [0.285, 1.04, 19.099], [0.28, 5.12, 19.128], [0.286, 9.19, 19.141], [7.206, 3.088, 19.967], [7.216, 7.148, 19.952], [7.205, 11.228, 19.975], [2.882, 1.048, 19.989], [2.882, 5.112, 19.978], [2.876, 9.188, 20.02], [1.154, 3.083, 20.897], [1.154, 7.153, 20.915], [1.159, 11.233, 20.895], [5.474, 1.052, 20.873], [5.477, 5.114, 20.866], [5.485, 9.187, 20.843], [3.756, 3.088, 21.747], [3.756, 7.15, 21.748], [3.757, 11.228, 21.747], [8.077, 1.048, 21.75], [8.077, 5.116, 21.75], [8.077, 9.191, 21.75], [6.357, 3.084, 22.598], [6.358, 7.154, 22.58], [6.353, 11.233, 22.6], [2.043, 1.054, 22.623], [2.04, 5.115, 22.63], [2.032, 9.188, 22.654], [0.308, 3.09, 23.53], [0.297, 7.149, 23.544], [0.308, 11.23, 23.522], [4.637, 1.05, 23.511], [4.636, 5.114, 23.521], [4.641, 9.191, 23.478], [2.896, 3.093, 24.385], [2.886, 7.144, 24.374], [2.893, 11.234, 24.367], [7.232, 1.043, 24.398], [7.238, 5.122, 24.368], [7.231, 9.192, 24.357]]}, "structure_relaxed_in_r2scan": {"lattice_angstrom": [[8.638, 0.0, 0.0], [0.0, 12.216, 0.0], [1.015, 3.044, 43.492]], "species": ["Ir", "Ir", "Ir", "Ir", "Ir", "Ir", "Hf", "Hf", "Hf", "Ir", "Ir", "Ir", "Ir", "Ir", "Ir", "Ir", "Ir", "Ir", "Hf", "Hf", "Hf", "Ir", "Ir", "Ir", "As", "In", "In", "As", "As", "As", "In", "In", "As", "As", "As", "In", "In", "In", "In", "As", "As", "As", "In", "In", "As", "As", "As", "In", "In", "As", "As", "In", "In", "As", "In", "In", "As", "In", "As", "In", "As", "In", "As", "In", "As", "In", "As", "In", "As", "In", "As", "In", "As", "In", "As", "In", "As", "In", "As", "In", "As", "In", "As", "In", "As", "In", "As", "In", "As", "In", "As", "In", "As", "In", "As", "In", "As", "In", "As", "In", "As", "In", "As", "In", "As", "As", "In", "In", "As", "In", "In", "As", "As", "In", "In", "As", "As", "As", "In", "In", "As", "As", "As", "In", "In", "In", "In", "As", "As", "As", "In", "In", "As", "As", "As", "In", "In", "As", "Ir", "Ir", "Hf", "Ir", "Hf", "Hf", "Ir", "Ir", "Ir", "Ir", "Ir", "Ir", "Ir", "Ir", "Ir", "Hf", "Hf", "Hf", "Ir", "Ir", "Ir", "Ir", "Ir", "Ir", "Hf", "Hf", "Hf", "Ir", "Ir", "Ir", "Ir", "Ir", "Ir", "Ir", "Ir", "Ir", "Hf", "Hf", "Hf", "Ir", "Ir", "Ir", "Ir", "Ir", "Ir", "Ir", "Ir", "Ir", "Hf", "Hf", "Hf", "Ir", "Ir", "Ir", "Ir", "Ir", "Ir", "Ir", "Ir", "Ir", "Hf", "Hf", "Hf", "Ir", "Ir", "Ir"], "cartesian_positions_angstrom": [[4.491, 4.129, -18.268], [4.491, 0.028, -18.257], [0.177, 10.244, -18.237], [4.478, 8.195, -18.25], [0.143, 6.135, -18.177], [0.15, 2.078, -18.176], [7.067, 8.184, -17.42], [7.076, 0.041, -17.381], [7.067, 4.119, -17.393], [2.757, 6.152, -17.406], [2.763, 10.211, -17.357], [2.759, 2.092, -17.341], [5.336, 6.183, -16.552], [5.328, 2.073, -16.559], [5.347, 10.2, -16.453], [1.029, 8.182, -16.504], [1.093, 0.044, -16.347], [1.039, 4.147, -16.348], [3.747, 0.035, -15.769], [3.722, 4.15, -15.788], [3.694, 8.139, -15.738], [7.959, 10.193, -15.697], [7.944, 2.102, -15.598], [7.865, 6.132, -15.505], [1.699, 6.248, -15.065], [1.833, 2.084, -14.576], [1.733, 10.104, -14.555], [7.981, 12.197, -14.455], [5.681, 5.501, -14.236], [8.24, 4.1, -14.139], [7.116, 8.387, -14.087], [5.753, 2.584, -13.997], [4.463, 10.215, -13.987], [2.184, 7.74, -12.15], [2.189, 1.482, -11.987], [4.475, 6.435, -11.872], [0.227, 5.945, -11.872], [4.25, 11.987, -11.829], [8.534, 0.172, -11.793], [6.232, 1.501, -11.675], [6.786, 7.639, -11.614], [4.298, 4.69, -9.816], [2.129, 8.989, -9.817], [2.226, 3.04, -9.783], [0.086, 10.729, -9.73], [0.015, 4.466, -9.698], [4.27, 10.555, -9.644], [6.381, 3.116, -9.611], [6.564, 9.259, -9.583], [2.206, 1.549, -7.584], [2.13, 7.625, -7.551], [0.006, 6.073, -7.574], [4.291, 6.114, -7.571], [6.485, 1.502, -7.531], [0.051, 0.021, -7.558], [4.319, 12.199, -7.563], [6.485, 7.607, -7.527], [2.16, 3.054, -5.399], [0.0, 10.689, -5.399], [2.16, 9.162, -5.399], [0.0, 4.581, -5.399], [6.478, 3.054, -5.399], [4.319, 10.689, -5.399], [6.478, 9.162, -5.399], [4.319, 4.581, -5.399], [4.319, 6.108, -3.239], [2.16, 1.527, -3.239], [4.319, 12.216, -3.239], [2.16, 7.635, -3.239], [0.0, 6.108, -3.239], [6.478, 1.527, -3.239], [0.0, 12.216, -3.239], [6.478, 7.635, -3.239], [6.478, 9.162, -1.08], [4.319, 4.581, -1.08], [6.478, 3.054, -1.08], [4.319, 10.689, -1.08], [2.16, 9.162, -1.08], [0.0, 4.581, -1.08], [2.16, 3.054, -1.08], [0.0, 10.689, -1.08], [0.0, 0.0, 1.08], [6.478, 7.635, 1.08], [0.0, 6.108, 1.08], [6.478, 1.527, 1.08], [4.319, 0.0, 1.08], [2.16, 7.635, 1.08], [4.319, 6.108, 1.08], [2.16, 1.527, 1.08], [2.16, 3.054, 3.239], [0.0, 10.689, 3.239], [2.16, 9.162, 3.239], [0.0, 4.581, 3.239], [6.478, 3.054, 3.239], [4.319, 10.689, 3.239], [6.478, 9.162, 3.239], [4.319, 4.581, 3.239], [4.319, 6.108, 5.399], [2.16, 1.527, 5.399], [4.319, 0.0, 5.399], [2.16, 7.635, 5.399], [0.0, 6.108, 5.399], [6.478, 1.527, 5.399], [0.0, 0.0, 5.399], [6.478, 7.635, 5.399], [8.635, 10.66, 7.526], [6.43, 3.073, 7.56], [2.162, 3.034, 7.565], [8.635, 4.554, 7.53], [2.191, 9.166, 7.571], [6.476, 9.126, 7.575], [4.352, 10.679, 7.552], [4.276, 4.601, 7.584], [8.558, 0.093, 9.585], [0.104, 6.166, 9.612], [2.214, 1.39, 9.647], [6.469, 7.516, 9.697], [6.398, 1.565, 9.732], [4.259, 6.09, 9.784], [4.355, 12.041, 9.82], [2.187, 7.741, 9.816], [8.335, 10.684, 11.613], [0.257, 4.553, 11.676], [6.593, 3.223, 11.796], [2.238, 2.821, 11.833], [6.257, 8.988, 11.877], [2.011, 9.486, 11.872], [4.3, 4.532, 11.989], [4.303, 10.787, 12.151], [2.028, 1.046, 13.991], [0.739, 5.635, 13.998], [8.008, 11.433, 14.085], [6.888, 7.147, 14.142], [0.813, 8.552, 14.238], [7.151, 3.027, 14.457], [4.76, 0.935, 14.558], [4.661, 5.13, 14.58], [4.795, 9.295, 15.067], [7.268, 9.178, 15.508], [7.188, 5.148, 15.6], [2.8, 11.185, 15.74], [7.173, 1.023, 15.699], [2.772, 7.196, 15.79], [2.747, 3.08, 15.771], [5.455, 7.193, 16.35], [5.401, 3.09, 16.349], [5.465, 11.228, 16.506], [1.147, 1.03, 16.456], [1.165, 5.119, 16.56], [1.158, 9.228, 16.556], [3.735, 5.138, 17.344], [3.731, 1.04, 17.36], [3.737, 9.197, 17.408], [8.065, 7.164, 17.395], [8.055, 3.087, 17.384], [8.066, 11.229, 17.422], [6.351, 9.181, 18.18], [6.344, 5.123, 18.178], [2.017, 11.241, 18.253], [6.317, 1.073, 18.239], [2.003, 3.073, 18.259], [2.003, 7.174, 18.27], [4.614, 3.097, 19.123], [4.62, 7.146, 19.125], [4.618, 11.24, 19.134], [0.28, 1.053, 19.113], [0.275, 5.125, 19.136], [0.282, 9.193, 19.146], [7.205, 3.096, 19.984], [7.211, 7.157, 19.977], [7.204, 11.233, 19.992], [2.879, 1.052, 19.994], [2.884, 5.127, 19.991], [2.881, 9.195, 20.032], [1.156, 3.086, 20.886], [1.157, 7.159, 20.902], [1.154, 11.235, 20.892], [5.468, 1.062, 20.878], [5.476, 5.12, 20.867], [5.484, 9.2, 20.844], [3.754, 3.096, 21.747], [3.754, 7.152, 21.747], [3.754, 11.233, 21.747], [8.073, 1.06, 21.747], [8.073, 5.118, 21.747], [8.073, 9.185, 21.747], [6.352, 3.086, 22.608], [6.352, 7.159, 22.592], [6.355, 11.235, 22.602], [2.041, 1.061, 22.616], [2.033, 5.12, 22.627], [2.025, 9.199, 22.649], [0.304, 3.096, 23.51], [0.298, 7.156, 23.517], [0.305, 11.233, 23.502], [4.63, 1.051, 23.5], [4.625, 5.127, 23.503], [4.628, 9.194, 23.462], [2.895, 3.096, 24.371], [2.889, 7.146, 24.369], [2.891, 11.239, 24.36], [7.229, 1.052, 24.381], [7.234, 5.124, 24.358], [7.227, 9.192, 24.349]]}}], "notes_on_the_results": {"notes": ["the chemical potentials given are in the middle of the range that the two crystals allow; the search could add or remove atoms at those, as if from a reservoir, and the interface energy includes what that gained; had the two crystals been their only source, with pure elements left over, the same cells would give about 1.5 J/m², or less if those elements reacted in turn", "at electron barriers under 0.11 eV the Fermi level is inside r²SCAN's own conduction band, whose electrons may hold the barrier up"]}, "run_times": ["structure search with the learned potential PET-MAD, 2 runs (136 to 204 atoms): 1,109 to 1,245 s each on 16 vCPUs (AMD EPYC).", "r²SCAN relaxation in our DFT code (204 atoms): 579 s on 60 vCPUs (AMD EPYC).", "r²SCAN single point in our DFT code (204 atoms): 920 s on 60 vCPUs (AMD EPYC)."]}